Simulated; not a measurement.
{"formula": "ScMoCr4", "space_group": "F-43m", "property": "electric field gradients and quadrupole couplings", "method": {"name": "r²SCAN", "program": "dft", "known_error": "In our tests on 74 crystals, 83 quadrupole couplings of various elements lay typically 10% from the measured ones, and within 25% four times in five, though small ones can be far off."}, "notes": ["The gradients are for atoms at rest. Vzz is the tensor's principal value of largest size. A coupling is the size of eQVzz/h, for the isotope's tabulated quadrupole moment Q (Stone, IAEA, INDC(NDS)-0833, 2021).", "The remaining notes are on the crystal's structure and ground state.", "r²SCAN puts the magnetic metals Cr, Fe and Co too low in energy beside many of their compounds, so one that has been made can seem unstable, most of all where that element is among its competing phases."], "values": {"sites": {"Sc": {"Vzz_1e21_V_per_m2": 0.0}, "Mo": {"Vzz_1e21_V_per_m2": 0.0}, "Cr": {"Vzz_1e21_V_per_m2": -2.27, "asymmetry": 0.0, "Vzz_axis": "along ⟨111⟩", "isotope": "53Cr", "quadrupole_coupling_size_MHz": 8.22, "highest_NQR_line_MHz": 4.11}}}, "structure": {"cell": {"a": 6.891}, "sites": [["Sc", "4a", 0, 0, 0], ["Mo", "4c", 0.25, 0.25, 0.25], ["Cr", "16e", 0.6247, 0.6247, 0.6247]], "relaxed_in": "r²SCAN", "starting_structure": "a calculated one from the Alexandria database"}, "ground_state": {"method": "r²SCAN", "program": "dft", "energy_above_hull_meV_per_atom": 254, "magnetic_order": "none"}, "notes_on_the_results": {"notes": ["Among the atoms of Cr, Vzz lies along 4 different directions.", "By Löwdin's projections, Cr's d orbitals hold 5.25 electrons, and dxy + dx²−y² − (dxz + dyz)/2 − dz² is −0.06, with z along the axis of Vzz. These counts move charge from anions to cations, so they compare only between sites with like neighbours, and to about 0.03 electron. A positive imbalance makes Vzz more positive, but uneven p orbitals, which aren't counted, often outweigh it."]}, "run_times": {"this_property": ["r²SCAN single point with electric field gradients, 2 runs (6 atoms): 12 s (13×13×13 k-mesh) and 22 s (17×17×17 k-mesh) on 4 vCPUs (AMD EPYC).", "r²SCAN single point (6 atoms, 10×10×10 k-mesh): 11 s on 4 vCPUs (AMD EPYC).", "Together these used 3.0 vCPU-minutes."]}}